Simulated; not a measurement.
{"formula": "Cu3In2GaSe6", "space_group": "C2", "property": "point defect", "of": {"defect": "Cu on In's site", "site": ["In", "2a", 0, 0.501, 0]}, "method": {"name": "HSE06 supercell at one k-point, with the atoms held where r²SCAN left them after a search in PBEsol, and corrected for its size", "program": "VASP 6.6.1, with our DFT code for the band gap and the permittivities, and pydefect 0.10.1 for the correction"}, "notes": ["Charges from +2 to −4 were calculated, in a supercell of 72 atoms whose images lie 11.5 Å apart. There, at one mean-value k-point, away from Γ, VASP relaxed 24 defect structures with PBEsol, and then, with r²SCAN, the best at each charge that the defect held. A relaxation stops, often at its first step in the second functional, once it is predicted to gain under 4 meV more in the first or 8 meV in the second, and that gain is counted. One that runs out of steps may have up to 50 meV left. The size correction (after Kumagai and Oba) uses a static permittivity of 11.7 to 12.3 by axis, from our DFT code's perturbation theory with r²SCAN. That functional gives this crystal a direct gap of only 0.20 eV, so the permittivity is a rough one, from a coarse k-mesh that avoids the points of high symmetry. Of three sites it is on the one that is lowest at a charge of −2, by 0.00 and 0.00 eV in PBEsol. Its other charges were started only there, and on another site its levels may differ.", "VASP then ran HSE06 on four of the defect's structures and on the perfect cell, with the atoms held. Those are the states that were stable in r²SCAN or might become so, with any other spin that lay lowest in PBEsol but that neither of the two could hold, and the hybrid hasn't tested any other charge. The valence-band top is the perfect cell's highest level, moved by r²SCAN's step from its k-point to the true top, and the gap of 1.0 eV is HSE06's by our DFT code.", "Where Cu has a partly filled d or f shell, its levels are less sure, since its structures and spins come from semilocal functionals, and a hybrid too can misplace such a shell.", "Each charge's spin was chosen at a k-point that splits degenerate levels, and in PBEsol unless another came close there, so a higher one may be the true one. Only the nearest neighbours are listed, so longer bonds may be left out.", "The remaining notes are on the crystal's structure and ground state.", "r²SCAN puts Cu's and Ag's filled d levels too high, so such a compound's gap is typically 0.6 to 1.1 eV too narrow, and can close."], "caution": "Some of these results are doubtful; see the notes after them.", "values": {"host_band_gap_eV": 0.95, "stable_charges": [0, -1, -2], "transition_levels": [{"charges": "0/-1", "above_valence_band_eV": null, "below_conduction_band_eV": null}, {"charges": "-1/-2", "above_valence_band_eV": 0.63, "below_conduction_band_eV": 0.32}]}, "structure": {"cell": {"a": 8.107, "b": 11.491, "c": 12.828, "beta": 108.41}, "sites": [["Cu", "2a", 0, 0, 0], ["Cu", "2b", 0, 0.2508, 0.5], ["Cu", "4c", 0.1661, 0.502, 0.3288], ["Cu", "4c", 0.1717, 0.7517, 0.8412], ["In", "2a", 0, 0.501, 0], ["In", "2b", 0, 0.7516, 0.5], ["In", "4c", 0.1656, 1.0014, 0.3295], ["Ga", "4c", 0.1659, 0.2509, 0.8318], ["Se", "4c", 0.0745, 0.6287, 0.6802], ["Se", "4c", 0.0765, 0.8686, 0.1552], ["Se", "4c", 0.089, 0.3692, 0.1752], ["Se", "4c", 0.0968, 0.1321, 0.6652], ["Se", "4c", 0.2306, 0.3798, 0.4897], ["Se", "4c", 0.2326, 0.1303, -0.0034]], "relaxed_in": "r²SCAN", "starting_structure": "a calculated one from the Materials Project"}, "ground_state": {"method": "r²SCAN", "program": "our DFT code", "energy_above_hull_meV_per_atom": 4, "magnetic_order": "none"}, "notes_on_the_results": {"notes": ["A carrier is widely spread in the hybrid. In so small a cell its exchange with itself and the size correction then make its level too deep, so that isn't settled. In our tests such acceptors came out 0.15 to 0.35 eV deeper than measured.", "As the Fermi level rises through the gap, the defect's charge goes from 0 to −1, then −2. (0/−1) isn't settled, and came out 0.22 eV above the valence-band top and 0.73 eV below the conduction-band bottom. (−1/−2) lies 0.63 eV above the valence-band top and 0.32 eV below the conduction-band bottom. No positive state was found to be stable in the gap.", "Counting from the valence-band top, the study from r²SCAN's energies, in the same gap, has (0/−2) at 0.56 eV. Not all of that study's levels are settled.", "At a charge of −2, it has 4 Se at 2.43 Å, where In had 4 Se at 2.62 Å. At a charge of −1, with one unpaired electron and 30% of the atoms' spin on one Cu and one Se, it has 4 Se at 2.43 Å, where In had 4 Se at 2.62 Å. At a charge of 0, with two unpaired electrons, it has 4 Se at 2.42 to 2.44 Å, where In had 4 Se at 2.62 Å.", "In HSE06 some of the charge is in a band at a charge of +1, so that state is left out.", "At a charge of 0 a carrier has a wide orbital, which in so small a cell gains up to 0.08 eV too much by exchange with itself, so it may be bound that much less."], "on_the_method": {"known_error": "This sort of defect wasn't checked systematically, but donors' levels deeper than 0.1 eV were 0.3 eV from measured ones on average, and anion vacancies' 0.5 eV."}}, "run_times": {"this_property": ["Our DFT code, r²SCAN single point (24 atoms, 18 k-points): 31 s on 4 vCPUs (AMD EPYC).", "Our DFT code, HSE06 single point, 2 runs (24 atoms, 30 k-points): 5.0 to 5.2 min each on 32 vCPUs (AMD EPYC).", "Our DFT code, HSE06 single point with band energies (24 atoms, 30 k-points, bands at 5 k-points): 8.4 min on 32 vCPUs (AMD EPYC).", "Our DFT code, r²SCAN single point with band energies (24 atoms, 45 k-points, bands at 4 k-points): 22 s on 16 vCPUs (AMD EPYC).", "Our DFT code, r²SCAN DFPT permittivity and Born charges with their ground state (24 atoms, 18 k-points): 20 min on 16 vCPUs (AMD EPYC).", "Our DFT code, r²SCAN DFPT Γ-point phonons with their ground state (24 atoms, 18 k-points): 3.8 min on 16 vCPUs (AMD EPYC).", "pydefect, finite-size charge corrections, 28 runs: 2 to 4 s each on 4 vCPUs (AMD EPYC), summing to 77 s.", "Its runs, timed or not, include those on the perfect crystal, and the semilocal search for the defect's structures."]}}